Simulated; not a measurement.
{"formula": "FrKMnCl4", "space_group": "P2_1/m", "property": "effective masses", "method": {"name": "r²SCAN+U+rVV10 without spin–orbit coupling or phonons, as the bare bands' conductivity masses, averaged over each edge's carriers at 300 K", "program": "The DFT code and BoltzTraP2 26.3.1", "known_error": "We have no test on magnets, whose masses depend strongly on the functional and the U."}, "notes": ["A carrier's mass is the harmonic mean over directions.", "The distance to the next band is the least at one k-point, among the states within 0.1 eV of the edge.", "The moments are held in their order, which a real crystal may have lost at 300 K. Another order, even of nearly the same energy, can halve or double a heavy mass.", "Values are capped at 50 mₑ. A heavier mass is only rough, and the interpolation's noise can make it far too light.", "These masses can depend strongly on the U, and with the same U two codes differed by a quarter in one of our tests. Real carriers in such a crystal may hop as small polarons, which are left out.", "The remaining notes are on the crystal's structure and ground state.", "Nearly all the compounds of Fr from which the hull is built are copies of like elements' compounds, so a missing competing phase is likelier than usual.", "In our tests on five chlorides and bromides, the gap in r²SCAN with a U was up to 1.5 eV too narrow.", "r²SCAN+U+rVV10 can choose the wrong magnetic order, or give one to a crystal that really has none."], "caution": "The crystal's structure or ground state is in some doubt; see the notes after the results.", "values": {"electron_mass_mₑ": 0.46, "electron_masses_by_direction_mₑ": {"at 16° from [10−1]": 0.51, "across that direction": 0.44}, "electron_density_of_states_mass_mₑ": 0.45, "effective_density_of_conduction_states_at_300_K_per_cm3": 7.5e+18, "conduction_bottom_at": "Γ", "distance_to_the_next_conduction_band_of_its_spin_eV": 0.24, "hole_mass_mₑ": 2.1, "hole_masses_by_direction_mₑ": {"along b": 0.74, "along a": 15, "normal to the ab plane": "over 50"}, "hole_density_of_states_mass_mₑ": 5.0, "effective_density_of_valence_states_at_300_K_per_cm3": 2.8e+20, "valence_top_at": "Γ", "distance_to_the_next_valence_band_of_its_spin_eV": 0.11}, "structure": {"cell": {"a": 6.426, "b": 7.241, "c": 10.213, "beta": 113.92}, "sites": [["Fr", "2e", 0.1586, 0.25, 0.4066], ["K", "2e", 0.3113, 0.25, 0.9732], ["Mn", "2e", 0.6709, 0.25, 0.7897], ["Cl", "2e", 0.8897, 0.25, 0.6555], ["Cl", "2e", 0.8786, 0.25, 0.0406], ["Cl", "4f", 0.5652, 0.489, 0.2561]], "relaxed_in": "r²SCAN+U+rVV10 (U = 1.7 eV on Mn)", "starting_structure": "a guess, made by putting other elements into another crystal's structure, with its cell estimated from like compounds, by learned potentials and a fit to DFT's volumes"}, "ground_state": {"method": "r²SCAN+U+rVV10", "program": "dft", "energy_above_hull_meV_per_atom": 52, "magnetic_order": "antiferromagnetic"}, "notes_on_the_results": {"notes": ["Holes, whose edge lies at Γ: 0.74 mₑ along b, 15.3 along a and 3100 normal to the ab plane, with a harmonic mean of 2.11. Their density-of-states mass, with all bands and valleys, is 5.05 mₑ. At the edge's own wavevector, the next band of its spin lies 0.23 eV lower. Among the states within 0.1 eV of the edge, that vertical distance falls to about 0.11 eV.", "The remaining notes are on the crystal's structure and ground state.", "The crystal's relaxation moved far from the starting structure."]}, "run_times": {"this_property": ["r²SCAN+U+rVV10 single point with band energies, 5 runs (14 atoms, 90 k-points, spin-polarised): from 77 s (bands at 44 k-points) to 5.1 min (bands at 320 k-points) on 16 vCPUs, summing to 15 min.", "BoltzTraP2, band interpolation and Boltzmann transport (14 atoms, 16 bands, 481 irreducible k-points): 4 s on 4 vCPUs (AMD EPYC).", "Together these used 4.1 vCPU-hours."]}}